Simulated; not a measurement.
{"formula": "ZnSiN2", "space_group": "Pna2_1", "property": "point defect", "of": {"defect": "P on Si's site"}, "method": {"name": "r²SCAN supercell at one k-point, searched from several starting structures in PBEsol, corrected for its size, and set against HSE06's band edges, with the energies of the states that are stable or nearly so from a larger supercell of 160 atoms", "program": "VASP 6.6.1, with our DFT code for the band edges and the permittivity, and pydefect 0.10.1 for the correction", "known_error": "Twenty donors' levels were 0.15 eV from measured ones on average, but the seven deeper than 0.1 eV were 0.4 off and the worst 1.4; formation energies were 0.5 eV off for Schottky and Frenkel pairs, nearly all in halides, and a like calculation of neutral oxygen vacancies was 0.8 eV off; those tests had no larger supercell."}, "notes": ["Charges from +1 to −1 were calculated, in a supercell of 64 atoms whose images lie 9.6 Å apart. There, at one mean-value k-point, away from Γ, VASP relaxed 17 defect structures with PBEsol, and then, with r²SCAN, the best at each charge that the defect held. A relaxation stops, often at its first step in the second functional, once it is predicted to gain under 4 meV more in the first or 8 meV in the second, and that gain is counted. One that runs out of steps may have up to 50 meV left. The size correction (after Kumagai and Oba) uses a static permittivity of 9.0 to 9.8 by axis.", "The remaining notes are on the crystal's structure and ground state.", "The gap in r²SCAN is typically 20 to 30% too narrow, by our tests."], "caution": "Some of these results are doubtful; see the notes after them.", "structure": {"cell": {"a": 5.235, "b": 6.254, "c": 5.022}, "sites": [["Zn", "4a", 0.0836, 0.1245, 0], ["Si", "4a", 0.0727, 0.6251, 0.001], ["N", "4a", 0.0555, 0.5988, 0.3469], ["N", "4a", 0.1077, 0.1519, 0.4055]], "relaxed_in": "r²SCAN", "starting_structure": "a calculated one from the Materials Project"}, "values": {"host_band_gap_eV": 4.85, "stable_charges": [1, 0], "transition_levels": [{"charges": "+1/0", "above_valence_band_eV": 4.8, "below_conduction_band_eV": 0.05, "kind": "shallow donor"}], "formation_energy_with_fermi_level_at_valence_band_top_eV": {"+1": -2.16, "0": 2.63, "-1": 7.74}, "formation_energy_with_fermi_level_in_mid_gap_eV": 0.26, "growth_for_these_energies": {"favours_the_defect": "most", "chemical_potentials_from_elements_at_0_K_eV": {"P": -0.41, "Si": -1.62}, "in_equilibrium_with": ["N₂ gas at 1000 K and 1 bar", "solid Si₃N₄ from the Materials Project", "solid Zn₃P₂ from the Materials Project"]}}, "ground_state": {"method": "r²SCAN", "program": "our DFT code", "energy_above_hull_meV_per_atom": 0, "magnetic_order": "none"}, "notes_on_the_results": {"notes": ["Aligned by the mean electrostatic potential, HSE06's valence-band top lies 0.70 eV below r²SCAN's, and its conduction-band bottom 0.24 eV above r²SCAN's, whose gap is 3.91 eV with the supercell's settings. Unless it is said below, a deep level stays put while those edges move, so its depth changes by that edge's shift.", "With r²SCAN, VASP also relaxed the states that are stable or nearly so in a larger supercell, of 160 atoms whose images lie 12.5 Å apart, and corrected them likewise. That changed their energies by −0.01 eV at +1 and +0.16 eV at −1. The results include those changes, while the structures and any other state's energy are the first cell's. Counting from the valence-band top, the first cell alone gave (+1/0) shallow, about 0.054 eV from the conduction-band bottom by a hydrogen-like model.", "The level (+1/0) is shallow: no deeper state of its electron was found by a search that began in PBEsol, and a hydrogen-like model with a calculated band mass of 0.35 free-electron masses binds it by roughly 0.054 eV. No negative state was found to be stable in the gap (though the crossing (+1/−1) lies only 0.10 eV inside the conduction band).", "At a charge of +1, it has 4 N at 1.66 Å, where Si had 4 N at 1.75 Å.", "At a charge of −1 it or the atoms near it can rearrange, but the best such structure that was found misses being stable by 0.25 eV where it comes nearest: it has 3 N at 1.69 to 1.76 Å, where Si had 4 N at 1.75 Å (of which 1 N is now 2.87 Å away), and one N atom has moved 1.1 Å away from the defect's site.", "N₂ is taken as no richer than at 1000 K and 1 bar, and all else is at 0 K. With the Fermi level less than 2.16 eV above the valence-band top its energy is below zero, so it would form until it had pushed the Fermi level back.", "Only the nearest neighbours are listed, so longer bonds may be left out. HSE06 often makes so wide a gap too narrow, by a few tenths of an eV or, in the widest, by over 2 eV, so levels may lie further from one edge or both than is given, and one just inside the true gap may be missed. The edges' error also passes into the formation energies of charged states, and of those with a shallow or localised carrier."]}, "run_times": {"this_property": ["Our DFT code, r²SCAN single point (16 atoms, 72 k-points): 8 s on 4 vCPUs (Intel Xeon 6975P-C).", "Our DFT code, HSE06 single point with band energies (16 atoms, 36 k-points, bands at 8 k-points): 66 s on 16 vCPUs (AMD EPYC).", "Our DFT code, r²SCAN single point with band energies (16 atoms, 108 k-points, bands at 4 k-points): 10 s on 4 vCPUs (AMD EPYC).", "Our DFT code, r²SCAN DFPT Γ-point phonons, permittivity and Born charges with their ground state (16 atoms, 72 k-points, further k-points of its own for the field's response): 4 s on one H100 GPU.", "pydefect, finite-size charge corrections, 21 runs: 2 to 3 s each on 4 vCPUs, summing to 44 s.", "Its runs, timed or not, include those on the perfect crystal, and any on an element, but not those behind its hull of competing phases."]}}